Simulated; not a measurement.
{"formula": "Sc3Co", "space_group": "P2_12_12_1", "property": "plasma frequency and Fermi velocity", "method": {"name": "r²SCAN", "program": "The DFT code and BoltzTraP2 26.3.1", "known_error": "In our tests on 28 metals, its plasma frequencies missed the measured ones by 13% in the median and were mostly too high, most of all in the magnets Fe and FeSn, at 1.7 and 2.6 times the measured."}, "notes": ["BoltzTraP2 interpolated the bands from 1318 irreducible k-points. The sums over the Fermi surface are at 300 K, without spin–orbit coupling. The plasma frequency is Drude's, unscreened. All electrons are taken to have one mean free path λ, which isn't calculated. Correlations that make electrons heavier are left out.", "These are the figures of the magnetic order that is given, and can change much with that order.", "The remaining notes are on the crystal's structure and ground state.", "r²SCAN puts the magnetic metals Cr, Fe and Co too low in energy beside many of their compounds, so one that has been made can seem unstable, most of all where that element is among its competing phases."], "caution": "The crystal's structure or ground state is in some doubt; see the notes after the results.", "values": {"plasma_frequency_eV": 1.04, "rms_fermi_velocity_1e5_m_per_s": 0.96, "resistivity_times_mean_free_path_1e-16_ohm_m2": 49.0, "lowest_plasma_frequency_eV": 1.0, "highest_plasma_frequency_eV": 1.06, "resistivity_times_mean_free_path_along_best_axis_1e-16_ohm_m2": 43.2, "resistivity_times_mean_free_path_along_worst_axis_1e-16_ohm_m2": 56.2}, "structure": {"cell": {"a": 5.852, "b": 6.361, "c": 8.658}, "sites": [["Sc", "4a", 0.0508, 0.187, 0.0628], ["Sc", "4a", 0.0915, 0.1731, 0.4334], ["Sc", "4a", 0.124, 0.4553, 0.7469], ["Co", "4a", 0.215, 0.8977, 0.2233]], "relaxed_in": "r²SCAN", "starting_structure": "a guess, made by putting other elements into another crystal's structure, and relaxing or resizing it with learned potentials"}, "ground_state": {"method": "r²SCAN", "program": "dft", "energy_above_hull_meV_per_atom": 17, "magnetic_order": "antiferromagnetic", "kind_of_order_is_decided_in_this_method": false}, "notes_on_the_results": {"notes": ["The plasma frequency is 1.06 eV along c, 1.04 along b and 1.00 along a, with a root mean square of 1.04. On their own k-mesh, these sums have 0.90 states per eV and atom at the Fermi level.", "The resistivity times λ is 43.2 × 10⁻¹⁶ Ω m² along c, 49.4 along b and 56.2 along a, with a harmonic mean of 49.0.", "The remaining notes are on the crystal's structure and ground state.", "The magnetic order is undecided, since the lowest states are too close to rank with confidence. Only some starts reach its moments, and DFT often gives such a metal moments that the real one lacks, so this one's may not be real."]}, "run_times": {"this_property": ["r²SCAN single point with band energies, 9 runs (16 atoms, 280 k-points, spin-polarised): from 2.4 min (bands at 440 k-points) to 7.0 min (bands at 320 k-points) on 16 vCPUs, summing to 38 min.", "BoltzTraP2, band interpolation and Boltzmann transport, 4 runs (16 atoms): from 5 s (22 bands, 74 irreducible k-points) to 14 s (24 bands, 1,318 irreducible k-points) on 4 vCPUs (AMD EPYC), summing to 31 s.", "Together these used 10 vCPU-hours."]}}